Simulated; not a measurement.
{"formula": "Sc2Ir2O7", "space_group": "Fd-3m", "property": "magnetic ordering temperature, exchange couplings and magnons", "method": {"name": "r²SCAN linear response, with a classical Monte Carlo", "program": "The DFT code and UppASD 6.0.2", "known_error": "Our tests had too few crystals with such spins to give its error, but a weak ferromagnet's temperature can be over ten times too high."}, "notes": ["These values belong to the calculated collinear order, which may well not be the real one, and another order would have others.", "The spins are turned slightly, with all the electrons free to relax, and the energy is mapped on E = −Σ J e·e over pairs of unit vectors, so a positive J favours parallel spins.", "The response is on a k-mesh of 343 points, with 232 empty bands and a smearing of 0.1 eV.", "The Curie–Weiss temperature is much rougher than an ordering temperature, and can have the wrong sign where couplings compete.", "A coupling's neighbours are the number of such pairs that an atom of its first site has, on average.", "The values leave out spin–orbit coupling.", "The remaining notes are on the crystal's structure and ground state.", "Without a U, r²SCAN can turn an insulating oxide or halide with moments into a metal.", "The magnetic orders were compared without spin–orbit coupling, which is strong on Ir, and can change which is lowest.", "r²SCAN can give a metal moments that are too large, or that the real one lacks, and can choose the wrong order."], "caution": "Some of these results are doubtful; see the notes after them.", "values": {"curie_temperature_K": 140, "mean_field_temperature_K": 296, "curie_weiss_temperature_K": 296, "model_keeps_the_order": true, "magnon_bandwidth_meV": 222, "mean_spins_with_what_they_induce_μB": {"Ir": 0.99}, "chief_couplings": [{"pair": "Ir–Ir", "distance_Å": 3.48, "neighbours": 6, "J_meV": 15.1}, {"pair": "Ir–Ir", "distance_Å": 6.04, "neighbours": 12, "J_meV": -0.24}, {"pair": "Ir–Ir", "distance_Å": 6.97, "neighbours": 6, "J_meV": -1.1}, {"pair": "Ir–Ir", "distance_Å": 6.97, "neighbours": 6, "J_meV": 0.2}]}, "structure": {"origin_choice": 2, "cell": {"a": 9.855}, "sites": [["Sc", "16c", 0, 0, 0], ["Ir", "16d", 0.5, 0.5, 0.5], ["O", "8a", 0.125, 0.125, 0.125], ["O", "48f", 0.4046, 0.125, 0.125]], "relaxed_in": "r²SCAN", "starting_structure": "a calculated one from the Alexandria database"}, "ground_state": {"method": "r²SCAN", "program": "dft", "energy_above_hull_meV_per_atom": 87, "magnetic_order": "ferromagnetic"}, "notes_on_the_results": {"notes": ["An oxide or a halide without a gap is often a false metal, whose couplings can be far from the real crystal's.", "In this calculation it is a metal.", "All of one atom's couplings add up to: Ir +76.6 meV. The model fades them out between 7 and 14 Å, and each sum is of the faded ones, though the chief couplings are given whole.", "In the model this order is stable against every small turn, so no spiral, canting or other order lies lower.", "Moments this small change their size as they turn, which the model leaves out, so the temperatures may be wrong by a factor of two or more.", "The magnons are from linear spin-wave theory without anisotropy, and the stiffness D of ħω = Dq² is 81 meV Å². That is an exchange stiffness A of 0.54 pJ/m. But the long waves depend too much on distant couplings for that to be given as a value. The higher magnons would be broadened by the electrons' spin flips. The model holds these small moments at a fixed size, so its magnons may be far off.", "The remaining notes are on the crystal's structure and ground state.", "The Ir ions lie on a symmetry axis and, by a rough count from the net moment, may have their d level partly filled, and no run started from a Jahn–Teller distortion that alternates from ion to ion. So r²SCAN could have missed a gap that needs such a distortion, or an order of the orbitals or charges.", "Spin–orbit coupling takes the ground state's density of states at the Fermi level from 0.23 to 0.36 per eV per atom."]}, "run_times": {"this_property": ["r²SCAN single point (22 atoms, 4×4×4 k-mesh, spin-polarised, light settings): 8 s on 4 vCPUs (AMD EPYC).", "r²SCAN single point with exchange couplings (22 atoms, 7×7×7 k-mesh, spin-polarised): 11 min on 16 vCPUs (AMD EPYC).", "UppASD, classical Heisenberg Monte Carlo temperature scan with the model's ground state and spin waves (4 spins and 396 couplings per cell, supercells of some thousands of spins): 36 s on 16 vCPUs (AMD EPYC).", "Together these used 3.2 vCPU-hours."]}}